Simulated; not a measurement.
{"formula": "Ti3InN", "space_group": "Pm-3m", "property": "surface energy and work function", "of": {"face": "(1 1 1)", "terminations": ["N, with Ti3In at 1.22 Å beneath it as cut", "Ti3In, with N at 1.22 Å beneath it as cut"]}, "method": {"name": "r²SCAN on a slab", "program": "dft", "known_error": "In our r²SCAN tests on four faces of Fe and Ni, work functions were 0.25 to 1.0 eV too low, and Fe's mean surface energy matched measurement; other magnets' are untested."}, "notes": ["The slab was started in the crystal's magnetic order, and no other was tried at the face.", "The surface stress is rough: in our test on one face of a metal, it went from 0.8 to 1.9 N/m with the mesh and the thickness.", "The moments are sizes, for each element's outermost atoms, however deep those lie. Each is within a sphere whose radius is about 0.4 of its atom's shortest bond, so a change in that bond at the face changes the value by that alone.", "The slab's two sides differ, so its energy and stress are their means, and any pair of numbers is in the order of the terminations.", "The slab is bare and stoichiometric. A learned potential (PET-OMat) chose its cut and starting positions, from which r²SCAN relaxed it, with its middle held. A reconstruction may have been missed, and no other thickness was tried.", "The remaining notes are on the crystal's structure and ground state.", "A real form can lie above another if it is made at high pressure or temperature. DFT can also misrank two forms, as r²SCAN puts rutile above anatase, and hcp Co above bcc."], "caution": "The crystal's structure or ground state is in some doubt; see the notes after the results.", "values": {"mean_surface_energy_J_per_m2": 1.87, "work_function_eV": [4.78, 4.24], "mean_tensile_surface_stress_averaged_over_directions_N_per_m": 1.0, "outer_atoms_move_out_from_slab_middle_A": [{"N": -0.45}, {"Ti": -0.07, "In": 0.24}], "moment_within_spheres_of_topmost_atoms_μB": [{"Ti": 0.09}, {"Ti": 0.64}], "their_moment_within_spheres_in_the_crystal_μB": [{"Ti": 0.35}, {"Ti": 0.35}]}, "structure": {"cell": {"a": 4.194}, "sites": [["Ti", "3c", 0, 0.5, 0.5], ["In", "1a", 0, 0, 0], ["N", "1b", 0.5, 0.5, 0.5]], "relaxed_in": "r²SCAN", "starting_structure": "a calculated one from the Materials Project", "slab": {"atoms": 50, "thickness_A": 12.1, "surface_cell": {"a": 6.01, "b": 10.13, "gamma": 90.0}}}, "ground_state": {"method": "r²SCAN", "program": "dft", "energy_above_hull_meV_per_atom": 28, "magnetic_order": "antiferromagnetic"}, "notes_on_the_results": {"notes": ["The cut breaks 19.7 Ti–In (2.94 to 3.01 Å), 19.7 Ti–Ti (2.92 to 3.01 Å) and 9.9 Ti–N (2.04 to 2.13 Å) bonds per nm², for the two new faces together.", "Another cut of this face gives 1.87 J/m², as the mean of its two sides.", "The remaining notes are on the crystal's structure and ground state.", "The crystal lies 28 meV per atom above another structure of this formula, one from OQMD in space group Cmcm.", "DFT often gives a metal weak moments that the real one lacks, so this one's may not be real.", "In its magnetic order, a distortion strains the crystal by up to 2.8% and shifts atoms by up to 0.02 Å, which is averaged out in the structure that is given."]}, "run_times": {"this_property": ["The learned potential PET-OMat, first guess at the structure, which DFT may not use (10 atoms): 11 s on 4 vCPUs (Intel Xeon).", "The learned potential PET-OMat, screening and relaxations of candidate slabs, 3 runs (at most 96 atoms): from 30 s (1 face) to 1.8 min (7 faces) on 16 vCPUs, summing to 3.1 min.", "r²SCAN relaxation in a fixed cell, 3 runs (spin-polarised, cell with vacuum): from 89 s (20 atoms, 81 k-points, 5 steps) to 23 min (40 atoms, 30 k-points, 7 steps) on 16 vCPUs (AMD EPYC), summing to 29 min.", "r²SCAN relaxation in a fixed cell, 3 runs (spin-polarised, cell with vacuum): from 39 min (40 atoms, 30 k-points, 8 steps) to 71 min (50 atoms, 24 k-points, 7 steps) on 32 vCPUs (AMD EPYC), summing to 2.9 h.", "r²SCAN single point, 8 runs (spin-polarised): from 46 s (10 atoms, 1,352 k-points) to 18 min (50 atoms, 54 k-points, cell with vacuum) on 16 vCPUs (AMD EPYC), summing to 50 min.", "r²SCAN single point (50 atoms, 54 k-points, spin-polarised, cell with vacuum): 2.1 h on 32 vCPUs (Intel Xeon).", "r²SCAN relaxation in a fixed cell, with its SCF unconverged, 3 runs (spin-polarised, cell with vacuum): from 19 min (50 atoms, 24 k-points) to 38 min (40 atoms, 30 k-points, 3 steps) on 16 vCPUs (AMD EPYC), summing to 79 min.", "Together these used 202 vCPU-hours.", "These runs were for 6 cuts of its faces together."]}}